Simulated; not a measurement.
{"formula": "AgInGeS4", "space_group": "I-4", "property": "elastic stiffness", "method": {"name": "r²SCAN, from the stresses under strains of about 1% with the atoms relaxed, at 0 K", "program": "dft", "known_error": "In our tests of r²SCAN on semiconductors and insulators without moments, the bulk modulus was typically 6% from the measured one (167 crystals), and the shear modulus 4%, mostly too high (57)."}, "notes": ["The constants are the independent ones, in Voigt's notation, with x along a and y in the plane of a and b.", "The first three moduli are a polycrystal's, as Hill's means of Reuss's and Voigt's bounds, and they give the sound speeds and the Debye temperature. The hydrostatic bulk modulus is a single crystal's, in the limit of zero pressure. The minimum conductivity is Cahill's estimate of what vibrations alone would carry in the same solid fully disordered, at high temperature, and isn't the crystal's.", "An elastically stable crystal can still have unstable vibrations.", "The remaining notes are on the crystal's structure and ground state.", "r²SCAN puts Cu's and Ag's filled d levels too high, so such a compound's gap is typically 0.6 to 1.1 eV too narrow, and can close."], "values": {"bulk_modulus_GPa": 35.1, "shear_modulus_GPa": 18.8, "young_modulus_GPa": 47.8, "poisson_ratio": 0.27, "elastically_stable": true, "elastic_constants_GPa": {"C11": 50.7, "C12": 25.1, "C13": 28.7, "C33": 50.0, "C44": 25.3, "C66": 28.3, "C16": 1.6}, "density_g_per_cm3": 4.28, "hydrostatic_bulk_modulus_GPa": 35.1, "bulk_modulus_bounds_GPa": [35.1, 35.1], "shear_modulus_bounds_GPa": [17.2, 20.4], "universal_anisotropy_index": 0.92, "bulk_over_shear_modulus": 1.87, "young_moduli_along_x_y_z_GPa": [31.9, 31.9, 28.3], "linear_compressibilities_along_x_y_z_per_TPa": [9.94, 9.94, 8.59], "longitudinal_sound_speed_km_per_s": 3.75, "transverse_sound_speed_km_per_s": 2.1, "mean_sound_speed_km_per_s": 2.33, "debye_temperature_K": 243, "minimum_lattice_thermal_conductivity_W_per_m_K": 0.54}, "structure": {"cell": {"a": 5.607, "c": 10.465}, "sites": [["Ag", "2a", 0, 0, 0], ["In", "2c", 0, 0.5, 0.25], ["Ge", "2b", 0, 0, 0.5], ["S", "8g", 0.2065, 0.2424, 0.6277]], "relaxed_in": "r²SCAN", "starting_structure": "a calculated one, made by putting other elements into a structure from the Materials Project or the Crystallography Open Database and relaxing it with the learned potential PET-OMat"}, "ground_state": {"method": "r²SCAN", "program": "dft", "energy_above_hull_meV_per_atom": 0, "magnetic_order": "none"}, "run_times": {"this_property": ["r²SCAN relaxation in a fixed cell for the elastic constants, 4 runs (7 atoms, 5×5×5 k-mesh): from 12 s (5 steps) to 15 s (4 steps) on 16 vCPUs (AMD EPYC), summing to 54 s.", "r²SCAN relaxation in a fixed cell for the elastic constants (7 atoms, 5×5×5 k-mesh, 1 step): 8 s on 4 vCPUs (AMD EPYC).", "Together these used 15 vCPU-minutes."]}}